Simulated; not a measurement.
{"formula": "BeO", "space_group": "P4_2/mnm", "property": "refractive index and optical absorption", "method": {"name": "r²SCAN by independent particles, moved to HSE06's gap, without excitons, local fields, phonons or spin–orbit coupling", "program": "dft", "known_error": "In our tests on 54 crystals with direct gaps over 1.2 eV, it missed the refractive index measured below the gap by 3% on average, while Abbe numbers were about a quarter too high, and absorption near the edge was often only half the measured."}, "notes": ["The onsets rest on HSE06's gap, which is too narrow in such oxides, and leave out excitons, which lower a real edge and so take back some of that error: little of it in MgO, and more than all of it in cubic Li₂O.", "The remaining notes are on the crystal's structure and ground state.", "A real form can lie above another if it is made at high pressure or temperature. DFT can also misrank two forms, as r²SCAN puts rutile above anatase, and hcp Co above bcc.", "The gap in r²SCAN is typically 20 to 30% too narrow, by our tests."], "caution": "The crystal's structure or ground state is in some doubt; see the notes after the results.", "values": {"refractive_index_at_long_wavelengths": 1.66, "electronic_permittivity": 2.75, "refractive_index_at_589_nm": 1.67, "refractive_index_at_589_nm_by_polarisation": {"across c": 1.67, "along c": 1.66}, "birefringence_at_long_wavelengths": 0.013, "birefringence_at_589_nm": 0.013, "abbe_number": 110, "onset_of_direct_absorption_at_1_per_μm_eV": 9.23, "onset_above_band_gap_eV": 0.09, "onset_of_direct_absorption_at_10_per_μm_eV": 9.75, "direct_absorption_at_589_nm_per_μm": 0, "efficiency_of_an_ideal_solar_cell_0.5_μm_thick_by_direct_absorption_percent": 0.0}, "measured": ["Measured on BeO (alpha, P63mc): electronic permittivity 3 (300 K, approximate).", "Measured on BeO (P63mc): electronic permittivity 3 (optical dielectric constant).", "Measured on BeO (wurtzite, P63mc): electronic permittivity 2.95.", "Measured on BeO (hexagonal, P63mc): refractive index 1.719 (293 K).", "Measured on BeO (hexagonal, P63mc): refractive index 1.719 (at 589 nm, in the basal plane, 298 K).", "Measured on BeO (bromellite (β, hexagonal), P63mc): refractive index 1.733 (at 589 nm, along c).", "Measured on BeO (P63mc): refractive index 1.7145 (single crystal, at 690 nm, in the basal plane, 295.55 K).", "Measured on BeO (hexagonal, P63mc): refractive index 1.72 (at 589 nm).", "Measured on BeO (bromellite (β, hexagonal), P63mc): refractive index 1.719 (at 589 nm, in the basal plane).", "Measured on BeO (P63mc): refractive index 1.7376 (at 532 nm, along c).", "Measured on BeO (P63mc): size of the birefringence 0.014 (single crystal).", "Measured on BeO (bromellite, P63mc): size of the birefringence 0.015 (at 589 nm)."], "structure": {"cell": {"a": 4.604, "c": 2.683}, "sites": [["Be", "4f", 0.1733, 0.1733, 0], ["O", "4g", 0.1888, 0.8112, 0]], "relaxed_in": "r²SCAN", "starting_structure": "a calculated one from the Materials Project"}, "ground_state": {"method": "r²SCAN", "program": "dft", "energy_above_hull_meV_per_atom": 15, "magnetic_order": "none"}, "notes_on_the_results": {"notes": ["Every transition is moved up by 1.06 eV, which makes the least direct gap 9.18 eV, as in HSE06. The band gap in HSE06 is 9.14 eV, and without phonons nothing is absorbed between the two.", "The transition across r²SCAN's least direct gap, at Γ, is forbidden or nearly so: its Kane energy 2|p|²/m is under 0.01 eV. The first transition at that point whose mean Kane energy is 1 eV or more lies 0.05 eV higher.", "Some polarisation reaches 1 per μm at 9.21 eV, and at 9.48 eV all of them do, a spread of 0.27 eV. By axis, it is first reached at 9.21 eV across c and 9.48 eV along c.", "Up to 16 eV, the mean ε₂, smoothed, has peaks of 3.9 at 12.5 eV and 4.7 at 14.2 eV.", "The remaining notes are on the crystal's structure and ground state.", "The crystal lies 15 meV per atom above another structure of this formula, a measured one (COD 9008861) in space group P6_3mc."]}, "run_times": {"this_property": ["HSE06 single point with band energies (8 atoms, 108 k-points, bands at 1 k-point): 7 s on 16 vCPUs (AMD EPYC).", "r²SCAN single point with independent-particle optics, 2 runs (8 atoms, 252 k-points): 5 s (1 k-point for the optics, 15 empty bands) and 16 s (20 empty bands) on 4 vCPUs.", "Together these used 3.3 vCPU-minutes."]}}